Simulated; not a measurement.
{"material": "amorphous BNbO₄ on Ge", "family": "amorphous insulators on silicon, germanium and other cubic channels", "design": {"channel": "Ge", "host": "B", "guest": "Nb", "share": 0.5, "nitrogen": 0}, "what": "one cell of amorphous BNbO₄", "formula": "Nb18B18O72", "method": "Quenched from the melt with the learned potential PET-MAD, which also gave the vibrations, and relaxed with its cell in r²SCAN (our DFT code). The gap with vibrations is from one snapshot, so its difference from the gap at rest is noisy. A gap is at Γ. It passes over one filled level for every 20 anions, and up to as many empty ones that are spread over fewer than ten atoms. The number of empty levels that are passed over is 0 in r²SCAN, 0 in HSE06, and in dielectric-dependent PBE0 0 at rest and 4 in the snapshot. So those four gaps may not all end on the same level. With no empty level passed over in each, and the same filled ones, the gaps would be 3.45, 4.55, 6.15 and 5.67 eV. Our DFT code is version 0.2.0, and VASP is version 6.6.1, in our patched build r10. PET-MAD gives forces in two ways, as the gradient of its energy and by a quicker direct prediction, which needn't agree with it. This cell was quenched with the gradient, and the glasses in the method's own check against measurements with the direct forces. The optical permittivity is from r²SCAN in VASP.", "check_against_measurements": {"summary": "This method failed its check, against internal photoemission from one group on 12 channels and photoemission from seven groups on silicon. Between channels, a change in the insulator's conduction edge over the channel's valence edge was 0.68 eV off (root mean square), where 0.5 was allowed and predicting no change gives 0.70. A change of insulator was 0.69 eV off for electrons, against 0.64, and 0.87 for holes, against 0.92. Without silica, both were about twice as far off as predicting no change. Against internal photoemission, the conduction edges of insulators other than silica lay 0.5 eV too low on silicon, on average, and 0.5 eV too high on germanium. Barriers for holes were 0.7 eV too high on average, and Al₂O₃'s and HfO₂'s on silicon 0.9 to 2.3 eV too high. Nine of the alloy channels weren't compared, SiGe among them. The channel's gap, which the barrier for electrons subtracts, is unchecked, as are the density, the permittivity and the bonds.", "properties": {}}, "caveats": ["By our own rule, a cell is partly crystallised if its cations' strongest Bragg peak is over half a perfect crystal's. Glassy ones have 0.15 to 0.4 of it, and some lie between.", "The hybrid's gaps of these glasses can miss those of real films by about 2 eV either way. Silica's is 9.9 eV against a measured 8.9 (Afanas'ev and Stesmans, 2000)."], "quench_ps": 13.8, "partly_crystallised": false, "density_g_cm3": 2.765, "optical_permittivity_zz": 2.962, "gap_ev": {"r2scan": 3.447, "hse06": 4.55, "dielectric_dependent_pbe0": 6.155, "dielectric_dependent_pbe0_with_vibrations": null}, "cations": {"B": {"anions_around": 3.056, "median_bond_angstrom": 1.371}, "Nb": {"anions_around": 5.278, "median_bond_angstrom": 1.934}}, "largest_force_left_ev_angstrom": 0.754, "structure_from_learned_potential": {"lattice_angstrom": [[12.423, 0.0, 0.0], [0.0, 12.423, 0.0], [0.0, 0.0, 12.423]], "sites_fractional": [["Nb", 0.7199, 0.3227, 0.8461], ["O", 0.4208, 0.6991, 0.1046], ["O", 0.016, 0.6269, 0.275], ["Nb", 0.8338, 0.7237, 0.5902], ["B", 0.6094, 0.9354, 0.0145], ["Nb", 0.6054, 0.4536, 0.0827], ["O", 0.7361, 0.3365, 0.4032], ["Nb", 0.0829, 0.2354, 0.2538], ["B", 0.1486, 0.6159, 0.9579], ["O", 0.5897, 0.8181, 0.4072], ["B", 0.6668, 0.8294, 0.3259], ["O", 0.6301, 0.2087, 0.7898], ["O", 0.9529, 0.4786, 0.1041], ["B", 0.7135, 0.6818, 0.1813], ["B", 0.545, 0.9888, 0.8336], ["B", 0.8867, 0.2853, 0.6243], ["Nb", 0.1678, 0.9474, 0.8533], ["O", 0.0376, 0.1059, 0.2992], ["B", 0.5998, 0.7888, 0.5097], ["O", 0.7516, 0.2163, 0.2059], ["O", 0.8863, 0.6583, 0.9792], ["O", 0.2157, 0.0061, 0.4901], ["O", 0.479, 0.2289, 0.674], ["Nb", 0.8044, 0.6133, 0.8641], ["O", 0.1126, 0.5275, 0.8982], ["O", 0.0978, 0.8082, 0.789], ["B", 0.1116, 0.5441, 0.6061], ["O", 0.0934, 0.6534, 0.0432], ["O", 0.7972, 0.4611, 0.8557], ["O", 0.2703, 0.3366, 0.7349], ["O", 0.6006, 0.4144, 0.7746], ["O", 0.6587, 0.3407, 0.9789], ["O", 0.6658, 0.9723, 0.1032], ["O", 0.6914, 0.7337, 0.5458], ["Nb", 0.8959, 0.0832, 0.8981], ["O", 0.9572, 0.3066, 0.2368], ["O", 0.5107, 0.3999, 0.1658], ["O", 0.8749, 0.0291, 0.3758], ["O", 0.2887, 0.1557, 0.5809], ["B", 0.9858, 0.0514, 0.3951], ["O", 0.8361, 0.9934, 0.1925], ["O", 0.4142, 0.7333, 0.8842], ["O", 0.5052, 0.0672, 0.7677], ["O", 0.8517, 0.5662, 0.5432], ["Nb", 0.1492, 0.4025, 0.8186], ["O", 0.1667, 0.3357, 0.337], ["O", 0.8207, 0.6658, 0.1839], ["O", 0.8208, 0.0173, 0.0059], ["O", 0.0782, 0.5385, 0.4996], ["B", 0.234, 0.2875, 0.4089], ["O", 0.0241, 0.9945, 0.867], ["O", 0.5291, 0.6316, 0.7113], ["B", 0.816, 0.9788, 0.301], ["O", 0.5813, 0.832, 0.0105], ["O", 0.1466, 0.6434, 0.6403], ["Nb", 0.1773, 0.7895, 0.667], ["O", 0.645, 0.624, 0.1127], ["O", 0.8588, 0.6636, 0.7288], ["O", 0.0581, 0.2919, 0.8415], ["O", 0.7945, 0.3351, 0.6614], ["O", 0.2458, 0.6565, 0.9228], ["O", 0.2256, 0.337, 0.9399], ["B", 0.5397, 0.1694, 0.7456], ["O", 0.2205, 0.9521, 0.7197], ["O", 0.6746, 0.6678, 0.8804], ["O", 0.1091, 0.4614, 0.6758], ["O", 0.9649, 0.0072, 0.6257], ["O", 0.6635, 0.7552, 0.2465], ["Nb", 0.5222, 0.6868, 0.0129], ["Nb", 0.7992, 0.4221, 0.5101], ["Nb", 0.958, 0.6146, 0.1183], ["Nb", 0.8004, 0.3342, 0.2578], ["O", 0.6575, 0.4786, 0.5579], ["O", 0.9292, 0.7313, 0.4695], ["B", 0.2442, 0.1102, 0.4913], ["Nb", 0.4719, 0.7702, 0.7256], ["O", 0.4281, 0.4321, 0.6084], ["B", 0.3064, 0.7471, 0.9178], ["O", 0.5408, 0.886, 0.7918], ["B", 0.1294, 0.9385, 0.4756], ["O", 0.1374, 0.8425, 0.5336], ["O", 0.2106, 0.0907, 0.9175], ["O", 0.736, 0.4396, 0.1745], ["B", 0.9637, 0.1106, 0.5854], ["O", 0.9984, 0.1601, 0.9873], ["O", 0.838, 0.008, 0.7722], ["B", 0.8841, 0.9616, 0.6849], ["O", 0.3283, 0.7662, 0.6881], ["O", 0.8505, 0.8626, 0.6476], ["O", 0.0436, 0.953, 0.4146], ["O", 0.2917, 0.3394, 0.4839], ["O", 0.5218, 0.534, 0.9806], ["O", 0.8802, 0.4741, 0.3715], ["O", 0.1578, 0.2185, 0.122], ["Nb", 0.5532, 0.4892, 0.6623], ["O", 0.9287, 0.3404, 0.5378], ["O", 0.7337, 0.9138, 0.3366], ["O", 0.8291, 0.2192, 0.8699], ["Nb", 0.968, 0.5917, 0.4103], ["Nb", 0.1404, 0.2124, 0.9697], ["B", 0.7718, 0.9958, 0.1054], ["O", 0.9263, 0.1885, 0.6565], ["O", 0.5213, 0.8056, 0.5847], ["O", 0.9955, 0.1306, 0.4843], ["O", 0.2324, 0.1751, 0.4008], ["O", 0.2632, 0.849, 0.9285], ["O", 0.5844, 0.0084, 0.9335], ["Nb", 0.3506, 0.2919, 0.6221]]}, "structure_after_r2scan": {"lattice_angstrom": [[12.963, 0.336, 0.167], [0.336, 12.012, -0.201], [0.167, -0.201, 11.657]], "sites_fractional": [["Nb", 0.6979, 0.3052, 0.8278], ["O", 0.446, 0.6772, 0.1657], ["O", 0.0089, 0.6287, 0.2533], ["Nb", 0.8207, 0.6868, 0.6191], ["B", 0.5941, 0.9587, 0.0584], ["Nb", 0.6058, 0.4212, 0.0763], ["O", 0.761, 0.3146, 0.3986], ["Nb", 0.0684, 0.2251, 0.2574], ["B", 0.1423, 0.6251, 0.9515], ["O", 0.5948, 0.8478, 0.436], ["B", 0.6728, 0.8411, 0.3507], ["O", 0.626, 0.1941, 0.7481], ["O", 0.9359, 0.4817, 0.0926], ["B", 0.7282, 0.7286, 0.1714], ["B", 0.5136, 0.0242, 0.8829], ["B", 0.8906, 0.258, 0.6416], ["Nb", 0.1553, 0.9279, 0.8403], ["O", 0.0379, 0.0873, 0.2994], ["B", 0.6146, 0.8127, 0.5418], ["O", 0.7317, 0.229, 0.1694], ["O", 0.8487, 0.6441, 0.9597], ["O", 0.2527, 0.0146, 0.4197], ["O", 0.4642, 0.2285, 0.665], ["Nb", 0.7207, 0.6086, 0.9123], ["O", 0.1179, 0.5333, 0.8868], ["O", 0.1323, 0.7817, 0.7654], ["B", 0.1417, 0.5566, 0.5797], ["O", 0.0675, 0.6777, 0.0204], ["O", 0.7427, 0.4527, 0.9011], ["O", 0.2826, 0.3524, 0.7055], ["O", 0.5929, 0.4161, 0.7504], ["O", 0.6118, 0.3027, 0.9598], ["O", 0.6763, 0.9672, 0.1298], ["O", 0.6989, 0.7377, 0.5543], ["Nb", 0.8901, 0.0768, 0.8965], ["O", 0.9395, 0.2835, 0.2201], ["O", 0.502, 0.4038, 0.1651], ["O", 0.9109, 0.9787, 0.3958], ["O", 0.335, 0.1655, 0.5053], ["B", 0.0126, 0.0188, 0.4014], ["O", 0.8403, 0.9943, 0.2122], ["O", 0.4049, 0.7328, 0.9305], ["O", 0.4774, 0.1119, 0.822], ["O", 0.8871, 0.5415, 0.5794], ["Nb", 0.1564, 0.4054, 0.7941], ["O", 0.1084, 0.3589, 0.3466], ["O", 0.8308, 0.7112, 0.1806], ["O", 0.8199, 0.0236, 0.0195], ["O", 0.0891, 0.5716, 0.4805], ["B", 0.1937, 0.3184, 0.4007], ["O", 0.017, 0.9721, 0.8692], ["O", 0.5191, 0.631, 0.6751], ["B", 0.8355, 0.9596, 0.3237], ["O", 0.5303, 0.8747, 0.075], ["O", 0.2165, 0.6297, 0.6032], ["Nb", 0.2319, 0.7832, 0.642], ["O", 0.6787, 0.7053, 0.0705], ["O", 0.7587, 0.6295, 0.7522], ["O", 0.0653, 0.2967, 0.811], ["O", 0.8013, 0.3195, 0.6773], ["O", 0.244, 0.6527, 0.947], ["O", 0.2211, 0.3304, 0.9241], ["B", 0.5221, 0.1779, 0.7448], ["O", 0.2128, 0.9514, 0.6994], ["O", 0.6022, 0.7229, 0.8644], ["O", 0.1169, 0.478, 0.6547], ["O", 0.965, 0.9629, 0.6308], ["O", 0.6641, 0.7654, 0.2627], ["Nb", 0.5156, 0.7166, 0.0495], ["Nb", 0.824, 0.409, 0.5105], ["Nb", 0.944, 0.624, 0.0954], ["Nb", 0.7951, 0.3327, 0.2396], ["O", 0.6895, 0.486, 0.5452], ["O", 0.8952, 0.7153, 0.4628], ["B", 0.2652, 0.1239, 0.4329], ["Nb", 0.4976, 0.7804, 0.7692], ["O", 0.4562, 0.4203, 0.5443], ["B", 0.297, 0.7469, 0.9421], ["O", 0.4867, 0.9214, 0.8444], ["B", 0.1873, 0.9298, 0.4386], ["O", 0.2308, 0.8381, 0.4928], ["O", 0.1933, 0.0844, 0.9001], ["O", 0.7192, 0.4551, 0.1749], ["B", 0.9702, 0.0725, 0.6014], ["O", 0.9895, 0.1685, 0.9625], ["O", 0.8346, 0.9783, 0.7798], ["B", 0.8948, 0.9174, 0.7016], ["O", 0.3583, 0.7713, 0.7101], ["O", 0.8861, 0.8028, 0.6908], ["O", 0.0888, 0.9284, 0.4093], ["O", 0.2574, 0.3678, 0.4715], ["O", 0.5804, 0.5588, 0.9938], ["O", 0.879, 0.4732, 0.3699], ["O", 0.1402, 0.2171, 0.1169], ["Nb", 0.5617, 0.4913, 0.6248], ["O", 0.9357, 0.3064, 0.5487], ["O", 0.7507, 0.909, 0.3665], ["O", 0.8034, 0.2078, 0.8751], ["Nb", 0.9691, 0.5952, 0.398], ["Nb", 0.1299, 0.2145, 0.9513], ["B", 0.7754, 0.9989, 0.1239], ["O", 0.9256, 0.1555, 0.6799], ["O", 0.5582, 0.8443, 0.6383], ["O", 0.0145, 0.0984, 0.502], ["O", 0.2071, 0.2016, 0.3698], ["O", 0.2491, 0.851, 0.9412], ["O", 0.5755, 0.0362, 0.9755], ["Nb", 0.3623, 0.3068, 0.5796]]}, "notes_on_the_results": {"why_null": "Values of dielectric_dependent_pbe0_with_vibrations that aren't known to be sound are left out."}, "run_times": ["r²SCAN and HSE06 on the channel's crystal in our DFT code (8 atoms): 44 s on 16 vCPUs (Intel Xeon).", "melt and quench of the insulator on the channel with PET-MAD, 10 runs (242 atoms): 735 to 2,216 s each on 16 vCPUs (AMD EPYC, Intel Xeon).", "r²SCAN relaxation of the stack in our DFT code, 10 runs (242 atoms): 326 to 765 s each on 16 vCPUs (Intel Xeon).", "melt, quench and vibrations of the glass with PET-MAD, on its energy's gradient, 6 runs (108 atoms): 3,241 to 3,745 s each on 4 vCPUs (AMD EPYC).", "r²SCAN relaxation of the glass in our DFT code, 6 runs (108 atoms): 176 to 920 s each on 16 vCPUs (AMD EPYC, Intel Xeon).", "levels of the glass in our DFT code, once with HSE06 and twice with dielectric-dependent PBE0, 6 runs (108 atoms): 249 to 489 s each on 16 vCPUs (AMD EPYC, Intel Xeon)."]}